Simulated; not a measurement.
{"formula": "La5In2Te2", "space_group": "Cmce", "property": "orbital make-up of the electronic states", "method": {"name": "r²SCAN+rVV10, with Löwdin's projections of the states", "program": "our DFT code", "known_error": "In our tests on 61 crystals, our DFT code and VASP agreed within 0.05 eV on a centre and 1 point on a share nine times in ten, but another choice of orbitals often changes a share by 10 to 60% of itself, and typically moves a centre by 0.1 eV, or by 0.3 for an early metal's d and 0.7 for a metal's p."}, "notes": ["Our DFT code projects the states on free atoms' orbitals, made orthogonal by Löwdin's method, and our own script averages over energy, so counts and shares are approximate.", "A shell's centre is the mean energy of the middle 80% of its filled states, over all its element's atoms, and its marks are the means around their 10% and 90% points. Its count includes its share of the bonds, so a formally empty shell has one too.", "Energies are from the Fermi level, and states are counted down to −12 eV, or −17 for La 5d, In 5s, In 5p, Te 5s and Te 5p. A shell may have gaps between its marks, so its centre is a mean and needn't be a level. Weight in a distant band can pull a mark far out, and the centre too.", "Densities of states are of both spins, and are converged to about 5%, except beside narrow peaks and in dips. Those at the Fermi level are averaged over about 0.1 eV, so beside a steep edge they take in its tail.", "The rest of the states lies in shells that aren't named, such as most elements' outer s, or in no orbital, as between the atoms. Most metals' empty p shells aren't projected on, so their neighbours' counts and shares take in part of that weight.", "The d shell of La is wide enough to take in part of the neighbours' states, so its weight in the filled states and at the Fermi level can be too high.", "The f shell of La is empty in the free atom, so its count is mixed in from other states, and its weight in the filled states and at the Fermi level depends much on the projection.", "These states are calculated without spin–orbit coupling, which would split In 5p and Te 5p."], "caution": "The crystal's structure or ground state is in some doubt; see the notes after the results.", "values": {"filled_shells": {"La 5d": {"electrons_per_atom": 2.1, "centre_eV": -1.84, "lower_mark_eV": -5.7, "upper_mark_eV": -0.2}, "La 4f": {"electrons_per_atom": 0.1, "centre_eV": -1.52, "lower_mark_eV": -4.1, "upper_mark_eV": -0.2}, "In 5s": {"electrons_per_atom": 1.1, "centre_eV": -5.28, "lower_mark_eV": -6.2, "upper_mark_eV": -3.7}, "In 5p": {"electrons_per_atom": 2.2, "centre_eV": -1.21, "lower_mark_eV": -3.4, "upper_mark_eV": -0.5}, "Te 5s": {"electrons_per_atom": 1.6, "centre_eV": -12.05, "lower_mark_eV": -12.2, "upper_mark_eV": -11.9}, "Te 5p": {"electrons_per_atom": 4.4, "centre_eV": -3.84, "lower_mark_eV": -4.5, "upper_mark_eV": -3.0}}, "states_at_the_fermi_level_per_eV_per_atom": 0.72, "mean_states_per_eV_per_atom_in_ranges_from_the_fermi_level": {"−1.5 to 0 eV": 0.79, "−0.3 to 0 eV": 0.65, "0 to 0.3 eV": 0.87, "0 to 1.5 eV": 1.29}, "shares_at_the_fermi_level_percent": {"La 5d": 79, "La 4f": 6, "In 5p": 6, "Te 5p": 2, "the rest": 6}, "states_at_the_fermi_level_per_eV_per_atom_of_its_element": {"La 5d": 1.02, "La 4f": 0.084, "In 5s": 0.01, "In 5p": 0.2, "Te 5s": 0.008, "Te 5p": 0.055}}, "structure": {"cell": {"a": 16.303, "b": 8.58, "c": 8.542}, "sites": [["La", "4a", 0, 0, 0], ["La", "16g", 0.1358, 0.1727, 0.3313], ["In", "8f", 0, 0.1223, 0.6222], ["Te", "8d", 0.2024, 0, 0]], "relaxed_in": "r²SCAN+rVV10", "starting_structure": "a calculated one from the Alexandria database"}, "ground_state": {"method": "r²SCAN+rVV10", "program": "our DFT code", "energy_above_hull_meV_per_atom": 16, "magnetic_order": "ferromagnetic", "kind_of_order_is_decided_in_this_method": false}, "notes_on_the_results": {"notes": ["Within 1.5 eV of the Fermi level the density of states, per eV and atom and averaged over about 0.1 eV, is highest (3.76) at the upper end of that range. Within 1.5 eV of the Fermi level it is lowest (0.59) at −1.40 eV.", "The remaining notes are on the crystal's structure and ground state.", "The magnetic order is undecided, since the lowest states are too close to rank with confidence. DFT often gives a metal weak moments that the real one lacks, so this one's may not be real."]}, "run_times": {"this_property": ["Our DFT code, r²SCAN+rVV10 single point with density of states (18 atoms, 100 k-points, 648-point k-mesh for the density of states, spin-polarised): 4.3 min on 16 vCPUs (AMD EPYC)."]}}